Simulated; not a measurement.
{"material": "amorphous Ta₀.₆Al₀.₄O₁.₈N₀.₂ on 4H-SiC", "family": "amorphous insulators on GaN and silicon carbide", "design": {"channel": "4H-SiC", "host": "Ta", "guest": "Al", "share": 0.4, "nitrogen": 0.1}, "what": "one periodic stack of amorphous Ta₀.₆Al₀.₄O₁.₈N₀.₂ and 4H-SiC(0001), with two interfaces", "formula": "Al13Ta20C120H24N7O71Si120", "method": "Quenched from the melt with the learned potential PET-MAD, and partly relaxed in r²SCAN with the channel's inner planes held. The barriers use this stack's line-up, HSE06 edges for the channel, and dielectric-dependent PBE0 edges for the vibrating glass. The channel is two mirrored halves, whose backs are capped with hydrogen and face each other across a gap.", "check_against_measurements": {"summary": "Barriers for holes were compared with 18 photoemission values from three groups, mostly of simple oxides on GaN. A change of insulator within one group's values was 0.63 eV off, against 1.03 eV for predicting no change, but among the metal oxides alone it was hardly better than predicting no change. Barriers for electrons failed the same check (1.6 eV off, no better than no change), and oxynitrides, the interface's own dipole and the other properties are unchecked.", "properties": {"barrier for holes": {"bar": "missed, with an error in a change of 0.63 eV, where 0.5 was allowed and predicting no change gives 1.03", "least_change_taken_as_resolved": "0.65 eV"}}, "failed": {"barrier for electrons": "an error in a change of 1.63 eV, against a bar of 0.50 and 1.60 for predicting no change"}}, "known_limit": "Against 12 measured cases on GaN and SiC, ten of this method's conduction edges were within about 0.8 eV, as often high as low. MgO's was about 3 eV too low, and that of an oxide of Al and Ti 1.5 eV too high. So a change in the barrier for electrons between insulators was no better than predicting none.", "caveats": ["By our own rule, a cell is partly crystallised if its cations' strongest Bragg peak is over half a perfect crystal's. Glassy ones have 0.15 to 0.4 of it, and some lie between.", "The hybrid's gaps of these glasses can miss those of real films by about 2 eV either way. Silica's is 9.9 eV against a measured 8.9 (Afanas'ev and Stesmans, 2000), and MgO's barriers on GaN are 2.3 eV for holes and 0.1 for electrons, against a measured 1.2 and 2.8 (Supardan and colleagues, 2019)."], "quench_ps": 13.8, "partly_crystallised": false, "strongest_bragg_peak_of_the_cations": 0.275, "barriers_ev": {"electrons": 0.389, "holes": 1.931}, "r2scan_gap_at_one_k_point_ev": 2.355, "largest_force_left_ev_angstrom": 0.044, "structure_from_learned_potential": {"lattice_angstrom": [[9.228, 5.328, 0.0], [-9.228, 5.328, 0.0], [0.0, 0.0, 45.346]], "sites_fractional": [["Si", 0.9964, 0.5025, 0.6053], ["Si", 0.1631, 0.8338, 0.6048], ["Si", 0.0044, 0.0023, 0.6035], ["Si", 0.171, 0.3323, 0.6053], ["Si", 0.3283, 0.6679, 0.6041], ["Si", 0.3358, 0.1691, 0.6051], ["Si", 0.5016, 0.5118, 0.605], ["Si", 0.671, 0.8393, 0.6042], ["Si", 0.5005, 0.0022, 0.6047], ["Si", 0.6669, 0.335, 0.6053], ["Si", 0.8307, 0.669, 0.6045], ["Si", 0.8356, 0.1683, 0.6034], ["C", 0.1625, 0.668, 0.5903], ["C", 0.3324, 0.001, 0.591], ["C", 0.17, 0.1669, 0.59], ["C", 0.3326, 0.5028, 0.5907], ["C", 0.5004, 0.8348, 0.5914], ["C", 0.5008, 0.3387, 0.5921], ["C", 0.6683, 0.6721, 0.5899], ["C", 0.8372, 0.0029, 0.5898], ["C", 0.6678, 0.1696, 0.5905], ["C", 0.8306, 0.5012, 0.5911], ["C", 0.9982, 0.8335, 0.5903], ["C", 0.0031, 0.3376, 0.5918], ["Si", 0.1656, 0.6667, 0.5489], ["Si", 0.3327, 0.0, 0.5492], ["Si", 0.1674, 0.1665, 0.5487], ["Si", 0.3331, 0.5003, 0.5491], ["Si", 0.5, 0.8335, 0.5492], ["Si", 0.5, 0.3344, 0.5495], ["Si", 0.667, 0.6676, 0.5487], ["Si", 0.834, 0.0002, 0.5485], ["Si", 0.6668, 0.1674, 0.549], ["Si", 0.8327, 0.5, 0.5491], ["Si", 0.9996, 0.8332, 0.5488], ["Si", 0.001, 0.3346, 0.5494], ["C", 0.1667, 0.5, 0.535], ["C", 0.3333, 0.8333, 0.535], ["C", 0.1667, 1.0, 0.535], ["C", 0.3333, 0.3333, 0.535], ["C", 0.5, 0.6667, 0.535], ["C", 0.5, 0.1667, 0.535], ["C", 0.6667, 0.5, 0.535], ["C", 0.8333, 0.8333, 0.535], ["C", 0.6667, 1.0, 0.535], ["C", 0.8333, 0.3333, 0.535], ["C", 0.0, 0.6667, 0.535], ["C", 0.0, 0.1667, 0.535], ["Si", 0.1667, 0.5, 0.4933], ["Si", 0.3333, 0.8333, 0.4933], ["Si", 0.1667, 1.0, 0.4933], ["Si", 0.3333, 0.3333, 0.4933], ["Si", 0.5, 0.6667, 0.4933], ["Si", 0.5, 0.1667, 0.4933], ["Si", 0.6667, 0.5, 0.4933], ["Si", 0.8333, 0.8333, 0.4933], ["Si", 0.6667, 1.0, 0.4933], ["Si", 0.8333, 0.3333, 0.4933], ["Si", 0.0, 0.6667, 0.4933], ["Si", 0.0, 0.1667, 0.4933], ["C", 0.1667, 0.6667, 0.4794], ["C", 0.3333, 0.0, 0.4794], ["C", 0.1667, 0.1667, 0.4794], ["C", 0.3333, 0.5, 0.4794], ["C", 0.5, 0.8333, 0.4794], ["C", 0.5, 0.3333, 0.4794], ["C", 0.6667, 0.6667, 0.4794], ["C", 0.8333, 0.0, 0.4794], ["C", 0.6667, 0.1667, 0.4794], ["C", 0.8333, 0.5, 0.4794], ["C", 0.0, 0.8333, 0.4794], ["C", 0.0, 0.3333, 0.4794], ["Si", 0.1667, 0.6667, 0.4377], ["Si", 0.3333, 0.0, 0.4377], ["Si", 0.1667, 0.1667, 0.4377], ["Si", 0.3333, 0.5, 0.4377], ["Si", 0.5, 0.8333, 0.4377], ["Si", 0.5, 0.3333, 0.4377], ["Si", 0.6667, 0.6667, 0.4377], ["Si", 0.8333, 0.0, 0.4377], ["Si", 0.6667, 0.1667, 0.4377], ["Si", 0.8333, 0.5, 0.4377], ["Si", 0.0, 0.8333, 0.4377], ["Si", 0.0, 0.3333, 0.4377], ["C", 1.0, 0.5, 0.424], ["C", 0.1667, 0.8333, 0.424], ["C", 0.0, 0.0, 0.424], ["C", 0.1667, 0.3333, 0.424], ["C", 0.3333, 0.6667, 0.424], ["C", 0.3333, 0.1667, 0.424], ["C", 0.5, 0.5, 0.424], ["C", 0.6667, 0.8333, 0.424], ["C", 0.5, 1.0, 0.424], ["C", 0.6667, 0.3333, 0.424], ["C", 0.8333, 0.6667, 0.424], ["C", 0.8333, 0.1667, 0.424], ["Si", 1.0, 0.5, 0.3822], ["Si", 0.1667, 0.8333, 0.3822], ["Si", 0.0, 0.0, 0.3822], ["Si", 0.1667, 0.3333, 0.3822], ["Si", 0.3333, 0.6667, 0.3822], ["Si", 0.3333, 0.1667, 0.3822], ["Si", 0.5, 0.5, 0.3822], ["Si", 0.6667, 0.8333, 0.3822], ["Si", 0.5, 1.0, 0.3822], ["Si", 0.6667, 0.3333, 0.3822], ["Si", 0.8333, 0.6667, 0.3822], ["Si", 0.8333, 0.1667, 0.3822], ["C", 0.1667, 0.6667, 0.3683], ["C", 0.3333, 0.0, 0.3683], ["C", 0.1667, 0.1667, 0.3683], ["C", 0.3333, 0.5, 0.3683], ["C", 0.5, 0.8333, 0.3683], ["C", 0.5, 0.3333, 0.3683], ["C", 0.6667, 0.6667, 0.3683], ["C", 0.8333, 0.0, 0.3683], ["C", 0.6667, 0.1667, 0.3683], ["C", 0.8333, 0.5, 0.3683], ["C", 0.0, 0.8333, 0.3683], ["C", 0.0, 0.3333, 0.3683], ["H", 0.1667, 0.6667, 0.3447], ["H", 0.3333, 0.0, 0.3447], ["H", 0.1667, 0.1667, 0.3447], ["H", 0.3333, 0.5, 0.3447], ["H", 0.5, 0.8333, 0.3447], ["H", 0.5, 0.3333, 0.3447], ["H", 0.6667, 0.6667, 0.3447], ["H", 0.8333, 0.0, 0.3447], ["H", 0.6667, 0.1667, 0.3447], ["H", 0.8333, 0.5, 0.3447], ["H", 0.0, 0.8333, 0.3447], ["H", 0.0, 0.3333, 0.3447], ["Si", 0.0, 0.5069, 0.9995], ["Si", 0.1673, 0.8404, 0.0008], ["Si", 0.9987, 0.0069, 0.9989], ["Si", 0.1662, 0.338, 0.0003], ["Si", 0.3329, 0.6719, 0.001], ["Si", 0.3306, 0.1704, 0.9999], ["Si", 0.4953, 0.5036, 0.9996], ["Si", 0.6661, 0.8422, 0.998], ["Si", 0.497, 0.0039, 0.0013], ["Si", 0.665, 0.3405, 0.0008], ["Si", 0.8327, 0.6704, 0.9989], ["Si", 0.8313, 0.1705, 0.9987], ["C", 0.1673, 0.6717, 0.0144], ["C", 0.333, 0.0057, 0.0145], ["C", 0.1639, 0.1707, 0.014], ["C", 0.331, 0.5039, 0.0143], ["C", 0.5005, 0.8376, 0.0139], ["C", 0.4974, 0.3382, 0.0138], ["C", 0.6649, 0.6721, 0.0115], ["C", 0.8317, 0.0041, 0.013], ["C", 0.6659, 0.1717, 0.0131], ["C", 0.8326, 0.5046, 0.0143], ["C", 0.9977, 0.8392, 0.0134], ["C", 0.9981, 0.337, 0.0125], ["Si", 0.1667, 0.6673, 0.0556], ["Si", 0.3331, 0.0009, 0.0557], ["Si", 0.1658, 0.167, 0.0554], ["Si", 0.3328, 0.5003, 0.0557], ["Si", 0.5004, 0.8338, 0.0556], ["Si", 0.4994, 0.3343, 0.0554], ["Si", 0.6666, 0.6679, 0.0546], ["Si", 0.8331, 0.0004, 0.055], ["Si", 0.6669, 0.1677, 0.0553], ["Si", 0.8335, 0.5011, 0.0555], ["Si", 0.9994, 0.8345, 0.0551], ["Si", 0.9995, 0.3338, 0.0549], ["C", 0.1667, 0.5, 0.0693], ["C", 0.3333, 0.8333, 0.0693], ["C", 0.1667, 1.0, 0.0693], ["C", 0.3333, 0.3333, 0.0693], ["C", 0.5, 0.6667, 0.0693], ["C", 0.5, 0.1667, 0.0693], ["C", 0.6667, 0.5, 0.0693], ["C", 0.8333, 0.8333, 0.0693], ["C", 0.6667, 1.0, 0.0693], ["C", 0.8333, 0.3333, 0.0693], ["C", 0.0, 0.6667, 0.0693], ["C", 0.0, 0.1667, 0.0693], ["Si", 0.1667, 0.5, 0.1111], ["Si", 0.3333, 0.8333, 0.1111], ["Si", 0.1667, 1.0, 0.1111], ["Si", 0.3333, 0.3333, 0.1111], ["Si", 0.5, 0.6667, 0.1111], ["Si", 0.5, 0.1667, 0.1111], ["Si", 0.6667, 0.5, 0.1111], ["Si", 0.8333, 0.8333, 0.1111], ["Si", 0.6667, 1.0, 0.1111], ["Si", 0.8333, 0.3333, 0.1111], ["Si", 0.0, 0.6667, 0.1111], ["Si", 0.0, 0.1667, 0.1111], ["C", 0.1667, 0.6667, 0.125], ["C", 0.3333, 0.0, 0.125], ["C", 0.1667, 0.1667, 0.125], ["C", 0.3333, 0.5, 0.125], ["C", 0.5, 0.8333, 0.125], ["C", 0.5, 0.3333, 0.125], ["C", 0.6667, 0.6667, 0.125], ["C", 0.8333, 0.0, 0.125], ["C", 0.6667, 0.1667, 0.125], ["C", 0.8333, 0.5, 0.125], ["C", 0.0, 0.8333, 0.125], ["C", 0.0, 0.3333, 0.125], ["Si", 0.1667, 0.6667, 0.1666], ["Si", 0.3333, 0.0, 0.1666], ["Si", 0.1667, 0.1667, 0.1666], ["Si", 0.3333, 0.5, 0.1666], ["Si", 0.5, 0.8333, 0.1666], ["Si", 0.5, 0.3333, 0.1666], ["Si", 0.6667, 0.6667, 0.1666], ["Si", 0.8333, 0.0, 0.1666], ["Si", 0.6667, 0.1667, 0.1666], ["Si", 0.8333, 0.5, 0.1666], ["Si", 0.0, 0.8333, 0.1666], ["Si", 0.0, 0.3333, 0.1666], ["C", 1.0, 0.5, 0.1803], ["C", 0.1667, 0.8333, 0.1803], ["C", 0.0, 0.0, 0.1803], ["C", 0.1667, 0.3333, 0.1803], ["C", 0.3333, 0.6667, 0.1803], ["C", 0.3333, 0.1667, 0.1803], ["C", 0.5, 0.5, 0.1803], ["C", 0.6667, 0.8333, 0.1803], ["C", 0.5, 1.0, 0.1803], ["C", 0.6667, 0.3333, 0.1803], ["C", 0.8333, 0.6667, 0.1803], ["C", 0.8333, 0.1667, 0.1803], ["Si", 1.0, 0.5, 0.2221], ["Si", 0.1667, 0.8333, 0.2221], ["Si", 0.0, 0.0, 0.2221], ["Si", 0.1667, 0.3333, 0.2221], ["Si", 0.3333, 0.6667, 0.2221], ["Si", 0.3333, 0.1667, 0.2221], ["Si", 0.5, 0.5, 0.2221], ["Si", 0.6667, 0.8333, 0.2221], ["Si", 0.5, 1.0, 0.2221], ["Si", 0.6667, 0.3333, 0.2221], ["Si", 0.8333, 0.6667, 0.2221], ["Si", 0.8333, 0.1667, 0.2221], ["C", 0.1667, 0.6667, 0.236], ["C", 0.3333, 0.0, 0.236], ["C", 0.1667, 0.1667, 0.236], ["C", 0.3333, 0.5, 0.236], ["C", 0.5, 0.8333, 0.236], ["C", 0.5, 0.3333, 0.236], ["C", 0.6667, 0.6667, 0.236], ["C", 0.8333, 0.0, 0.236], ["C", 0.6667, 0.1667, 0.236], ["C", 0.8333, 0.5, 0.236], ["C", 0.0, 0.8333, 0.236], ["C", 0.0, 0.3333, 0.236], ["H", 0.1667, 0.6667, 0.2596], ["H", 0.3333, 0.0, 0.2596], ["H", 0.1667, 0.1667, 0.2596], ["H", 0.3333, 0.5, 0.2596], ["H", 0.5, 0.8333, 0.2596], ["H", 0.5, 0.3333, 0.2596], ["H", 0.6667, 0.6667, 0.2596], ["H", 0.8333, 0.0, 0.2596], ["H", 0.6667, 0.1667, 0.2596], ["H", 0.8333, 0.5, 0.2596], ["H", 0.0, 0.8333, 0.2596], ["H", 0.0, 0.3333, 0.2596], ["O", 0.0308, 0.1774, 0.6839], ["Ta", 0.6193, 0.669, 0.8859], ["O", 0.2975, 0.8013, 0.6929], ["Ta", 0.7925, 0.3797, 0.7466], ["O", 0.5207, 0.1433, 0.6967], ["Ta", 0.8136, 0.4964, 0.6741], ["O", 0.9965, 0.028, 0.9617], ["O", 0.7316, 0.0441, 0.695], ["O", 0.9869, 0.1649, 0.9113], ["O", 0.7632, 0.7411, 0.856], ["O", 0.4494, 0.5301, 0.7405], ["O", 0.1868, 0.3113, 0.6397], ["Ta", 0.1563, 0.5729, 0.7826], ["O", 0.5033, 0.3824, 0.8254], ["O", 0.3473, 0.1706, 0.6426], ["O", 0.1195, 0.6856, 0.8639], ["Ta", 0.6693, 0.3623, 0.829], ["Ta", 0.8497, 0.0319, 0.6687], ["O", 0.9898, 0.3711, 0.8677], ["O", 0.8898, 0.7583, 0.742], ["O", 0.3479, 0.6748, 0.964], ["O", 0.9945, 0.5597, 0.7509], ["N", 0.3091, 0.1638, 0.9629], ["O", 0.1187, 0.3172, 0.738], ["O", 0.8482, 0.851, 0.6818], ["O", 0.0525, 0.0394, 0.7508], ["O", 0.2976, 0.339, 0.9151], ["O", 0.3732, 0.9876, 0.8698], ["Al", 0.8996, 0.91, 0.8689], ["O", 0.0361, 0.7046, 0.9124], ["O", 0.5166, 0.5541, 0.64], ["N", 0.1098, 0.6942, 0.8046], ["O", 0.1862, 0.873, 0.7378], ["O", 0.8927, 0.0579, 0.7864], ["Al", 0.5041, 0.1581, 0.6595], ["O", 0.6621, 0.3274, 0.6425], ["N", 0.6304, 0.5232, 0.9044], ["O", 0.1789, 0.3455, 0.9634], ["O", 0.6664, 0.8674, 0.9608], ["O", 0.9007, 0.7896, 0.8028], ["Al", 0.0205, 0.8557, 0.6673], ["O", 0.8456, 0.6681, 0.9631], ["O", 0.8236, 0.6694, 0.6409], ["O", 0.6351, 0.4093, 0.7443], ["O", 0.0228, 0.3698, 0.7863], ["O", 0.981, 0.5112, 0.6417], ["Ta", 0.6482, 0.6772, 0.6707], ["O", 0.3197, 0.8379, 0.9152], ["Ta", 0.8617, 0.8742, 0.7691], ["Ta", 0.9845, 0.7149, 0.8298], ["Ta", 0.6687, 0.3888, 0.9242], ["O", 0.4868, 0.9866, 0.9654], ["O", 0.1646, 0.0155, 0.9085], ["Ta", 0.4752, 0.8578, 0.9358], ["O", 0.3013, 0.6778, 0.7519], ["O", 0.4662, 0.5771, 0.8577], ["O", 0.8482, 0.4258, 0.9106], ["Al", 0.6161, 0.0774, 0.7171], ["O", 0.5476, 0.7167, 0.6982], ["O", 0.7387, 0.3594, 0.7932], ["N", 0.6435, 0.5093, 0.6893], ["O", 0.0045, 0.5273, 0.9641], ["Al", 0.0118, 0.7108, 0.729], ["O", 0.2076, 0.3172, 0.8577], ["O", 0.2285, 0.2784, 0.7983], ["O", 0.8259, 0.1577, 0.9624], ["O", 0.7987, 0.8687, 0.9044], ["O", 0.1549, 0.0187, 0.6885], ["Ta", 0.3406, 0.4255, 0.8301], ["O", 0.9285, 0.0682, 0.8549], ["Al", 0.1517, 0.3492, 0.7007], ["O", 0.642, 0.2064, 0.8519], ["O", 0.5075, 0.9063, 0.7338], ["Al", 0.1993, 0.1826, 0.6645], ["Al", 0.5536, 0.0942, 0.883], ["O", 0.4805, 0.6849, 0.9157], ["Ta", 0.4719, 0.3918, 0.7215], ["N", 0.8228, 0.389, 0.7044], ["Al", 0.0276, 0.2292, 0.8721], ["Ta", 0.8075, 0.0283, 0.9304], ["Ta", 0.0682, 0.22, 0.7738], ["Al", 0.3225, 0.8295, 0.7305], ["O", 0.8384, 0.1526, 0.6389], ["O", 0.3094, 0.3342, 0.6912], ["O", 0.2882, 0.549, 0.8088], ["Ta", 0.1671, 0.6584, 0.6689], ["O", 0.543, 0.216, 0.9075], ["O", 0.502, 0.0174, 0.64], ["N", 0.9949, 0.6839, 0.6881], ["O", 0.0197, 0.004, 0.6403], ["O", 0.7219, 0.1837, 0.747], ["O", 0.1594, 0.8346, 0.9654], ["Al", 0.5106, 0.728, 0.7374], ["Ta", 0.1763, 0.1556, 0.9372], ["O", 0.1426, 0.8232, 0.6411], ["O", 0.692, 0.8536, 0.6405], ["Ta", 0.3323, 0.5007, 0.9364], ["O", 0.8354, 0.5297, 0.8434], ["N", 0.6346, 0.0078, 0.9101], ["Ta", 0.1955, 0.8771, 0.8885], ["O", 0.0515, 0.8793, 0.8585], ["O", 0.1484, 0.5021, 0.6898], ["O", 0.1805, 0.5224, 0.9142], ["O", 0.658, 0.3502, 0.9649], ["Al", 0.1906, 0.0411, 0.7275], ["O", 0.3013, 0.667, 0.6394], ["Ta", 0.0375, 0.5268, 0.8922], ["O", 0.3448, 0.2055, 0.737], ["O", 0.4741, 0.5039, 0.9635], ["O", 0.669, 0.8004, 0.7599], ["Al", 0.0096, 0.6852, 0.9504]]}, "structure_after_r2scan": {"lattice_angstrom": [[9.228, 5.328, 0.0], [-9.228, 5.328, 0.0], [0.0, 0.0, 45.346]], "sites_fractional": [["Si", 0.9969, 0.4973, 0.6049], ["Si", 0.1637, 0.829, 0.6047], ["Si", 0.0048, 0.9983, 0.6033], ["Si", 0.1712, 0.3276, 0.6056], ["Si", 0.3289, 0.6634, 0.6038], ["Si", 0.3361, 0.1646, 0.6048], ["Si", 0.5018, 0.5066, 0.6048], ["Si", 0.6708, 0.8346, 0.6042], ["Si", 0.5003, 0.9977, 0.6045], ["Si", 0.6666, 0.3299, 0.6049], ["Si", 0.8317, 0.665, 0.6044], ["Si", 0.8355, 0.1637, 0.6036], ["C", 0.1631, 0.6639, 0.5902], ["C", 0.3324, 0.9969, 0.5909], ["C", 0.1701, 0.1632, 0.59], ["C", 0.3327, 0.4984, 0.5909], ["C", 0.5006, 0.8309, 0.5915], ["C", 0.5011, 0.3348, 0.5921], ["C", 0.6687, 0.6679, 0.59], ["C", 0.8371, 0.999, 0.5899], ["C", 0.6682, 0.1654, 0.5906], ["C", 0.831, 0.4974, 0.5912], ["C", 0.9989, 0.8299, 0.5904], ["C", 0.0032, 0.3329, 0.5919], ["Si", 0.1656, 0.666, 0.5488], ["Si", 0.3326, 0.9992, 0.5491], ["Si", 0.1675, 0.166, 0.5487], ["Si", 0.333, 0.4995, 0.5492], ["Si", 0.5001, 0.8328, 0.5492], ["Si", 0.5, 0.3337, 0.5494], ["Si", 0.6671, 0.667, 0.5487], ["Si", 0.834, 0.9995, 0.5486], ["Si", 0.667, 0.1667, 0.549], ["Si", 0.8326, 0.4993, 0.5491], ["Si", 0.9997, 0.8326, 0.5488], ["Si", 0.0011, 0.3337, 0.5495], ["C", 0.1667, 0.5, 0.535], ["C", 0.3333, 0.8333, 0.535], ["C", 0.1667, 1.0, 0.535], ["C", 0.3333, 0.3333, 0.535], ["C", 0.5, 0.6667, 0.535], ["C", 0.5, 0.1667, 0.535], ["C", 0.6667, 0.5, 0.535], ["C", 0.8333, 0.8333, 0.535], ["C", 0.6667, 1.0, 0.535], ["C", 0.8333, 0.3333, 0.535], ["C", 0.0, 0.6667, 0.535], ["C", 0.0, 0.1667, 0.535], ["Si", 0.1667, 0.5, 0.4933], ["Si", 0.3333, 0.8333, 0.4933], ["Si", 0.1667, 1.0, 0.4933], ["Si", 0.3333, 0.3333, 0.4933], ["Si", 0.5, 0.6667, 0.4933], ["Si", 0.5, 0.1667, 0.4933], ["Si", 0.6667, 0.5, 0.4933], ["Si", 0.8333, 0.8333, 0.4933], ["Si", 0.6667, 1.0, 0.4933], ["Si", 0.8333, 0.3333, 0.4933], ["Si", 0.0, 0.6667, 0.4933], ["Si", 0.0, 0.1667, 0.4933], ["C", 0.1667, 0.6667, 0.4794], ["C", 0.3333, 0.0, 0.4794], ["C", 0.1667, 0.1667, 0.4794], ["C", 0.3333, 0.5, 0.4794], ["C", 0.5, 0.8333, 0.4794], ["C", 0.5, 0.3333, 0.4794], ["C", 0.6667, 0.6667, 0.4794], ["C", 0.8333, 0.0, 0.4794], ["C", 0.6667, 0.1667, 0.4794], ["C", 0.8333, 0.5, 0.4794], ["C", 0.0, 0.8333, 0.4794], ["C", 0.0, 0.3333, 0.4794], ["Si", 0.1667, 0.6667, 0.4377], ["Si", 0.3333, 0.0, 0.4377], ["Si", 0.1667, 0.1667, 0.4377], ["Si", 0.3333, 0.5, 0.4377], ["Si", 0.5, 0.8333, 0.4377], ["Si", 0.5, 0.3333, 0.4377], ["Si", 0.6667, 0.6667, 0.4377], ["Si", 0.8333, 0.0, 0.4377], ["Si", 0.6667, 0.1667, 0.4377], ["Si", 0.8333, 0.5, 0.4377], ["Si", 0.0, 0.8333, 0.4377], ["Si", 0.0, 0.3333, 0.4377], ["C", 1.0, 0.5, 0.424], ["C", 0.1667, 0.8333, 0.424], ["C", 0.0, 0.0, 0.424], ["C", 0.1667, 0.3333, 0.424], ["C", 0.3333, 0.6667, 0.424], ["C", 0.3333, 0.1667, 0.424], ["C", 0.5, 0.5, 0.424], ["C", 0.6667, 0.8333, 0.424], ["C", 0.5, 1.0, 0.424], ["C", 0.6667, 0.3333, 0.424], ["C", 0.8333, 0.6667, 0.424], ["C", 0.8333, 0.1667, 0.424], ["Si", 1.0, 0.5, 0.3822], ["Si", 0.1667, 0.8333, 0.3822], ["Si", 0.0, 0.0, 0.3822], ["Si", 0.1667, 0.3333, 0.3822], ["Si", 0.3333, 0.6667, 0.3822], ["Si", 0.3333, 0.1667, 0.3822], ["Si", 0.5, 0.5, 0.3822], ["Si", 0.6667, 0.8333, 0.3822], ["Si", 0.5, 1.0, 0.3822], ["Si", 0.6667, 0.3333, 0.3822], ["Si", 0.8333, 0.6667, 0.3822], ["Si", 0.8333, 0.1667, 0.3822], ["C", 0.1667, 0.6667, 0.3683], ["C", 0.3333, 0.0, 0.3683], ["C", 0.1667, 0.1667, 0.3683], ["C", 0.3333, 0.5, 0.3683], ["C", 0.5, 0.8333, 0.3683], ["C", 0.5, 0.3333, 0.3683], ["C", 0.6667, 0.6667, 0.3683], ["C", 0.8333, 0.0, 0.3683], ["C", 0.6667, 0.1667, 0.3683], ["C", 0.8333, 0.5, 0.3683], ["C", 0.0, 0.8333, 0.3683], ["C", 0.0, 0.3333, 0.3683], ["H", 0.1667, 0.6667, 0.3447], ["H", 0.3333, 0.0, 0.3447], ["H", 0.1667, 0.1667, 0.3447], ["H", 0.3333, 0.5, 0.3447], ["H", 0.5, 0.8333, 0.3447], ["H", 0.5, 0.3333, 0.3447], ["H", 0.6667, 0.6667, 0.3447], ["H", 0.8333, 0.0, 0.3447], ["H", 0.6667, 0.1667, 0.3447], ["H", 0.8333, 0.5, 0.3447], ["H", 0.0, 0.8333, 0.3447], ["H", 0.0, 0.3333, 0.3447], ["Si", 0.0, 0.5035, 0.9996], ["Si", 0.1671, 0.8364, 0.0007], ["Si", 0.9994, 0.003, 0.9992], ["Si", 0.1665, 0.3347, 0.0003], ["Si", 0.3335, 0.6681, 0.0011], ["Si", 0.3318, 0.1669, 0.0001], ["Si", 0.4966, 0.5002, 0.9999], ["Si", 0.667, 0.8381, 0.9984], ["Si", 0.497, 0.9995, 0.0011], ["Si", 0.6656, 0.3367, 0.0009], ["Si", 0.8335, 0.6675, 0.999], ["Si", 0.8319, 0.1666, 0.9984], ["C", 0.1678, 0.6685, 0.0143], ["C", 0.3333, 0.0019, 0.0143], ["C", 0.1648, 0.1679, 0.0139], ["C", 0.3317, 0.5008, 0.0143], ["C", 0.501, 0.8344, 0.014], ["C", 0.4985, 0.3351, 0.0138], ["C", 0.6657, 0.6691, 0.0117], ["C", 0.8326, 0.0012, 0.013], ["C", 0.6662, 0.168, 0.0128], ["C", 0.8327, 0.5014, 0.0142], ["C", 0.9986, 0.8364, 0.0136], ["C", 0.9983, 0.334, 0.0124], ["Si", 0.1669, 0.6668, 0.0556], ["Si", 0.3331, 0.0002, 0.0557], ["Si", 0.166, 0.1665, 0.0555], ["Si", 0.3328, 0.4998, 0.0557], ["Si", 0.5004, 0.8332, 0.0556], ["Si", 0.4995, 0.3336, 0.0555], ["Si", 0.6667, 0.6673, 0.0547], ["Si", 0.8331, 0.9999, 0.0551], ["Si", 0.6669, 0.1669, 0.0552], ["Si", 0.8334, 0.5004, 0.0554], ["Si", 0.9995, 0.834, 0.0552], ["Si", 0.9994, 0.3332, 0.0549], ["C", 0.1667, 0.5, 0.0693], ["C", 0.3333, 0.8333, 0.0693], ["C", 0.1667, 1.0, 0.0693], ["C", 0.3333, 0.3333, 0.0693], ["C", 0.5, 0.6667, 0.0693], ["C", 0.5, 0.1667, 0.0693], ["C", 0.6667, 0.5, 0.0693], ["C", 0.8333, 0.8333, 0.0693], ["C", 0.6667, 1.0, 0.0693], ["C", 0.8333, 0.3333, 0.0693], ["C", 0.0, 0.6667, 0.0693], ["C", 0.0, 0.1667, 0.0693], ["Si", 0.1667, 0.5, 0.1111], ["Si", 0.3333, 0.8333, 0.1111], ["Si", 0.1667, 1.0, 0.1111], ["Si", 0.3333, 0.3333, 0.1111], ["Si", 0.5, 0.6667, 0.1111], ["Si", 0.5, 0.1667, 0.1111], ["Si", 0.6667, 0.5, 0.1111], ["Si", 0.8333, 0.8333, 0.1111], ["Si", 0.6667, 1.0, 0.1111], ["Si", 0.8333, 0.3333, 0.1111], ["Si", 0.0, 0.6667, 0.1111], ["Si", 0.0, 0.1667, 0.1111], ["C", 0.1667, 0.6667, 0.125], ["C", 0.3333, 0.0, 0.125], ["C", 0.1667, 0.1667, 0.125], ["C", 0.3333, 0.5, 0.125], ["C", 0.5, 0.8333, 0.125], ["C", 0.5, 0.3333, 0.125], ["C", 0.6667, 0.6667, 0.125], ["C", 0.8333, 0.0, 0.125], ["C", 0.6667, 0.1667, 0.125], ["C", 0.8333, 0.5, 0.125], ["C", 0.0, 0.8333, 0.125], ["C", 0.0, 0.3333, 0.125], ["Si", 0.1667, 0.6667, 0.1666], ["Si", 0.3333, 0.0, 0.1666], ["Si", 0.1667, 0.1667, 0.1666], ["Si", 0.3333, 0.5, 0.1666], ["Si", 0.5, 0.8333, 0.1666], ["Si", 0.5, 0.3333, 0.1666], ["Si", 0.6667, 0.6667, 0.1666], ["Si", 0.8333, 0.0, 0.1666], ["Si", 0.6667, 0.1667, 0.1666], ["Si", 0.8333, 0.5, 0.1666], ["Si", 0.0, 0.8333, 0.1666], ["Si", 0.0, 0.3333, 0.1666], ["C", 1.0, 0.5, 0.1803], ["C", 0.1667, 0.8333, 0.1803], ["C", 0.0, 0.0, 0.1803], ["C", 0.1667, 0.3333, 0.1803], ["C", 0.3333, 0.6667, 0.1803], ["C", 0.3333, 0.1667, 0.1803], ["C", 0.5, 0.5, 0.1803], ["C", 0.6667, 0.8333, 0.1803], ["C", 0.5, 1.0, 0.1803], ["C", 0.6667, 0.3333, 0.1803], ["C", 0.8333, 0.6667, 0.1803], ["C", 0.8333, 0.1667, 0.1803], ["Si", 1.0, 0.5, 0.2221], ["Si", 0.1667, 0.8333, 0.2221], ["Si", 0.0, 0.0, 0.2221], ["Si", 0.1667, 0.3333, 0.2221], ["Si", 0.3333, 0.6667, 0.2221], ["Si", 0.3333, 0.1667, 0.2221], ["Si", 0.5, 0.5, 0.2221], ["Si", 0.6667, 0.8333, 0.2221], ["Si", 0.5, 1.0, 0.2221], ["Si", 0.6667, 0.3333, 0.2221], ["Si", 0.8333, 0.6667, 0.2221], ["Si", 0.8333, 0.1667, 0.2221], ["C", 0.1667, 0.6667, 0.236], ["C", 0.3333, 0.0, 0.236], ["C", 0.1667, 0.1667, 0.236], ["C", 0.3333, 0.5, 0.236], ["C", 0.5, 0.8333, 0.236], ["C", 0.5, 0.3333, 0.236], ["C", 0.6667, 0.6667, 0.236], ["C", 0.8333, 0.0, 0.236], ["C", 0.6667, 0.1667, 0.236], ["C", 0.8333, 0.5, 0.236], ["C", 0.0, 0.8333, 0.236], ["C", 0.0, 0.3333, 0.236], ["H", 0.1667, 0.6667, 0.2596], ["H", 0.3333, 0.0, 0.2596], ["H", 0.1667, 0.1667, 0.2596], ["H", 0.3333, 0.5, 0.2596], ["H", 0.5, 0.8333, 0.2596], ["H", 0.5, 0.3333, 0.2596], ["H", 0.6667, 0.6667, 0.2596], ["H", 0.8333, 0.0, 0.2596], ["H", 0.6667, 0.1667, 0.2596], ["H", 0.8333, 0.5, 0.2596], ["H", 0.0, 0.8333, 0.2596], ["H", 0.0, 0.3333, 0.2596], ["O", 0.0306, 0.1649, 0.6844], ["Ta", 0.6198, 0.6547, 0.8861], ["O", 0.2996, 0.7864, 0.6931], ["Ta", 0.7948, 0.3618, 0.7461], ["O", 0.5208, 0.1322, 0.6965], ["Ta", 0.8155, 0.4829, 0.6733], ["O", 0.9989, 0.0219, 0.9619], ["O", 0.728, 0.0268, 0.6945], ["O", 0.9883, 0.1537, 0.911], ["O", 0.7635, 0.7254, 0.8564], ["O", 0.4521, 0.5109, 0.7405], ["O", 0.1856, 0.3024, 0.6401], ["Ta", 0.1559, 0.5502, 0.7821], ["O", 0.5033, 0.3627, 0.8256], ["O", 0.3467, 0.1619, 0.6424], ["O", 0.1206, 0.6703, 0.864], ["Ta", 0.6688, 0.3411, 0.8282], ["Ta", 0.8499, 0.0217, 0.6681], ["O", 0.9918, 0.357, 0.868], ["O", 0.8903, 0.7371, 0.7424], ["O", 0.3505, 0.668, 0.9642], ["O", 0.9982, 0.541, 0.7502], ["N", 0.3113, 0.1586, 0.9629], ["O", 0.1251, 0.3044, 0.7379], ["O", 0.8484, 0.84, 0.682], ["O", 0.0538, 0.0202, 0.7503], ["O", 0.3005, 0.3286, 0.9153], ["O", 0.3732, 0.9724, 0.8695], ["Al", 0.9001, 0.8939, 0.8689], ["O", 0.0373, 0.6924, 0.9123], ["O", 0.5173, 0.5441, 0.6402], ["N", 0.1037, 0.6653, 0.8049], ["O", 0.1877, 0.8557, 0.7379], ["O", 0.896, 0.0389, 0.7864], ["Al", 0.5034, 0.1496, 0.6592], ["O", 0.6609, 0.3186, 0.6423], ["N", 0.6328, 0.5102, 0.9049], ["O", 0.1796, 0.3399, 0.9634], ["O", 0.6678, 0.8598, 0.9609], ["O", 0.9011, 0.7702, 0.803], ["Al", 0.0175, 0.8403, 0.6666], ["O", 0.8475, 0.6667, 0.9632], ["O", 0.8288, 0.6664, 0.6413], ["O", 0.6365, 0.3893, 0.7435], ["O", 0.0233, 0.3487, 0.7864], ["O", 0.9824, 0.5018, 0.6415], ["Ta", 0.6499, 0.666, 0.6705], ["O", 0.322, 0.8267, 0.9151], ["Ta", 0.8622, 0.8544, 0.7691], ["Ta", 0.983, 0.6941, 0.8301], ["Ta", 0.6675, 0.3724, 0.9241], ["O", 0.486, 0.9783, 0.9651], ["O", 0.168, 0.0027, 0.9089], ["Ta", 0.4759, 0.8469, 0.9363], ["O", 0.3044, 0.6594, 0.7519], ["O", 0.4668, 0.5584, 0.8581], ["O", 0.8471, 0.4098, 0.9105], ["Al", 0.6135, 0.0606, 0.7164], ["O", 0.5475, 0.7005, 0.6986], ["O", 0.7391, 0.3398, 0.7924], ["N", 0.6485, 0.4993, 0.6892], ["O", 0.0038, 0.5226, 0.9642], ["Al", 0.0136, 0.693, 0.7288], ["O", 0.2086, 0.3003, 0.8575], ["O", 0.2289, 0.2582, 0.7982], ["O", 0.8276, 0.1506, 0.9621], ["O", 0.801, 0.8571, 0.9045], ["O", 0.154, 0.0036, 0.688], ["Ta", 0.343, 0.4076, 0.83], ["O", 0.9319, 0.0526, 0.8548], ["Al", 0.1552, 0.3367, 0.7004], ["O", 0.6436, 0.1875, 0.8516], ["O", 0.5087, 0.891, 0.7342], ["Al", 0.1952, 0.1672, 0.6637], ["Al", 0.5538, 0.0791, 0.8828], ["O", 0.4823, 0.6734, 0.9159], ["Ta", 0.473, 0.3733, 0.7209], ["N", 0.8231, 0.3761, 0.7038], ["Al", 0.0286, 0.2144, 0.8717], ["Ta", 0.8095, 0.0181, 0.9305], ["Ta", 0.0716, 0.1999, 0.7732], ["Al", 0.3237, 0.8115, 0.7308], ["O", 0.8385, 0.1463, 0.6394], ["O", 0.3107, 0.3181, 0.6909], ["O", 0.2911, 0.53, 0.8083], ["Ta", 0.1688, 0.6462, 0.6687], ["O", 0.5412, 0.2004, 0.9071], ["O", 0.5012, 0.0098, 0.6398], ["N", 0.9962, 0.6705, 0.688], ["O", 0.0207, 0.9978, 0.6403], ["O", 0.727, 0.1669, 0.7456], ["O", 0.1578, 0.8293, 0.9653], ["Al", 0.5111, 0.7092, 0.7376], ["Ta", 0.1784, 0.1444, 0.937], ["O", 0.1427, 0.8129, 0.641], ["O", 0.6939, 0.8455, 0.6406], ["Ta", 0.3335, 0.49, 0.9367], ["O", 0.8318, 0.5107, 0.8435], ["N", 0.6371, 0.9964, 0.9102], ["Ta", 0.1959, 0.8637, 0.8881], ["O", 0.0506, 0.862, 0.8585], ["O", 0.1495, 0.4889, 0.6895], ["O", 0.1813, 0.5114, 0.9147], ["O", 0.659, 0.3421, 0.9649], ["Al", 0.1921, 0.0234, 0.7266], ["O", 0.3032, 0.6589, 0.6392], ["Ta", 0.0375, 0.5123, 0.8925], ["O", 0.3459, 0.1871, 0.7368], ["O", 0.4759, 0.4965, 0.9637], ["O", 0.6689, 0.7802, 0.7604], ["Al", 0.0088, 0.6794, 0.9503]]}, "definitions": "The barrier for holes is the channel's valence edge less the insulator's, and that for electrons is the insulator's conduction edge less the channel's. By our own rule, the glass's valence edge passes over one filled level for every 20 anions, which in oxides usually puts it 0.2 to 0.7 eV under the highest, and with nitrogen can put it further. Its conduction edge passes over up to as many empty levels that are spread over fewer than ten atoms.", "run_times": ["r²SCAN and HSE06 on the channel's crystal (8 atoms): 8 s on 16 vCPUs (Intel Xeon).", "melt, quench and vibrations of the glass with PET-MAD, 6 runs (105 atoms): 2,579 to 3,092 s each on 4 vCPUs (AMD EPYC).", "r²SCAN relaxation of the glass in the DFT code, 6 runs (105 atoms): 155 to 717 s each on 16 vCPUs (AMD EPYC, Intel Xeon).", "levels of the glass in the DFT code, once with HSE06 and twice with dielectric-dependent PBE0, 6 runs (105 atoms): 257 to 639 s each on 16 vCPUs (AMD EPYC, Intel Xeon).", "melt and quench of the insulator on the channel with PET-MAD, 10 runs (279 atoms): 1,006 to 2,293 s each on 16 vCPUs (AMD EPYC).", "r²SCAN relaxation of the stack in the DFT code, 10 runs (375 atoms): 173 to 444 s each on 16 vCPUs (AMD EPYC, Intel Xeon)."]}